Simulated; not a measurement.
{"formula": "InTaS2", "space_group": "P-6m2", "property": "electric field gradients and quadrupole couplings", "method": {"name": "r²SCAN", "program": "dft", "known_error": "In our tests on 74 crystals, 83 quadrupole couplings of various elements lay typically 10% from the measured ones, and within 25% four times in five, though small ones can be far off."}, "notes": ["The gradients are for atoms at rest. Vzz is the tensor's principal value of largest size. A coupling is the size of eQVzz/h, for the isotope's tabulated quadrupole moment Q (Stone, IAEA, INDC(NDS)-0833, 2021).", "Spin–orbit coupling is left out, which can move the gradients at and beside In and Ta. In our tests it moved some heavy elements' by next to nothing, and Bi's in Bi₂Se₃ by over half."], "caution": "Some of these results are doubtful; see the notes after them.", "values": {"sites": {"In": {"Vzz_1e21_V_per_m2": 6.21, "asymmetry": 0.0, "Vzz_axis": "along c (towards a neighbouring S)", "isotope": "115In", "quadrupole_coupling_size_MHz": 116, "highest_NQR_line_MHz": 19.3}, "Ta": {"Vzz_1e21_V_per_m2": -10.5, "asymmetry": 0.0, "isotope": "181Ta", "quadrupole_coupling_size_MHz": 807, "highest_NQR_line_MHz": 173}, "S": {"Vzz_1e21_V_per_m2": 1.08, "asymmetry": 0.0, "isotope": "33S", "quadrupole_coupling_size_MHz": 1.8, "highest_NQR_line_MHz": 0.902}}}, "structure": {"cell": {"a": 3.31, "c": 8.817}, "sites": [["In", "1a", 0, 0, 0], ["Ta", "1d", "1/3", "2/3", 0.5], ["S", "2g", 0, 0, 0.3235]], "relaxed_in": "r²SCAN", "starting_structure": "a calculated one from the Materials Project"}, "ground_state": {"method": "r²SCAN", "program": "dft", "energy_above_hull_meV_per_atom": 0, "magnetic_order": "none"}, "notes_on_the_results": {"notes": ["By Löwdin's projections, In's p orbital along the axis of Vzz holds 0.43 electrons, and the two across it 0.58 each on average. These counts move charge from anions to cations, so they compare only between sites with like neighbours, and to about 0.03 electron. So small an imbalance says little about the gradient.", "At Ta and S, a coarser mesh of k-points may change the gradient by up to a quarter, or by 0.04 × 10²¹ V/m² where it is small.", "The remaining notes are on the crystal's structure and ground state.", "Learned potentials relaxed some other structures of this formula and put them higher, and DFT didn't calculate them, so one may still be lower."]}, "run_times": {"this_property": ["r²SCAN single point with electric field gradients (4 atoms, 15,028 k-points): 19 s on 16 vCPUs (AMD EPYC).", "r²SCAN single point with electric field gradients (4 atoms, 6,250 k-points): 32 s on 4 vCPUs (Intel Xeon).", "r²SCAN single point (4 atoms, 3,200 k-points): 11 s on 4 vCPUs (AMD EPYC).", "Together these used 7.9 vCPU-minutes."]}}